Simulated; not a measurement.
{"formula": "HoAu3Al7", "space_group": "R-3c", "property": "electric field gradients and quadrupole couplings", "method": {"name": "r²SCAN", "program": "our DFT code", "known_error": "These runs use's own PAW data, which differ from the ground state's."}, "notes": ["The gradients are for atoms at rest. Vzz is the tensor's principal value of largest size. A coupling is the size of eQVzz/h, for the isotope's tabulated quadrupole moment Q (Stone, IAEA, INDC(NDS)-0833, 2021). A site's number counts its element's sites in the structure's order.", "Spin–orbit coupling is left out, which can move the gradients at and beside Au. In our tests it moved some heavy elements' by next to nothing, and Bi's in Bi₂Se₃ by over half.", "In our tests on five metals of lanthanides with 4f in the core, each relaxed in both codes, our DFT code's and VASP's gradients at atoms other than the lanthanide and Pt differed by up to a quarter, and small ones and their asymmetries by more.", "Any hyperfine field from the 4f moments of Ho is left out.", "The remaining notes are on the crystal's structure and ground state.", "Ho is calculated as trivalent, with its 4f electrons held in the core, so their moment and levels are left out. Its PAW file is pslibrary's, regenerated with an added f projector that was set by agreement with VASP.", "The ground state's values with spin–orbit coupling are our DFT code's without it, plus the changes that VASP finds in r²SCAN, since our DFT code can't add it with our PAW files that hold 4f electrons in the core."], "caution": "Some of these results are doubtful; see the notes after them.", "values": {"sites": {"Ho": {"Vzz_1e21_V_per_m2": null}, "Au": {"Vzz_1e21_V_per_m2": -6.02, "asymmetry": 0.85, "Vzz_axis": "along c", "isotope": "197Au", "quadrupole_coupling_size_MHz": 79.7, "highest_NQR_line_MHz": 44.4}, "Al1": {"Vzz_1e21_V_per_m2": -0.65, "asymmetry": 0.0, "isotope": "27Al", "quadrupole_coupling_size_MHz": 2.32, "highest_NQR_line_MHz": 0.695}, "Al2": {"Vzz_1e21_V_per_m2": 2.25, "asymmetry": 0.51, "isotope": "27Al", "quadrupole_coupling_size_MHz": 7.99, "highest_NQR_line_MHz": 2.29}}}, "structure": {"cell": {"a": 8.04, "c": 20.932}, "sites": [["Ho", "6b", 0, 0, 0], ["Au", "18e", 0.3255, 0, 0.25], ["Al", "6a", 0, 0, 0.25], ["Al", "36f", 0.01, 0.2052, 0.1371]], "relaxed_in": "r²SCAN", "starting_structure": "a measured one from the Crystallography Open Database"}, "ground_state": {"method": "r²SCAN", "program": "our DFT code", "energy_above_hull_meV_per_atom": 0, "magnetic_order_without_4f_moments": "none"}, "notes_on_the_results": {"notes": ["In 10²¹ V/m², Vzz comes out as +3.39 (asymmetry 0.00) at Ho. That isn't given as a value, since the 4f electrons are frozen as a round shell, which leaves out their own gradient.", "At Au, a coarser mesh of k-points changes the gradient by 8%.", "By Löwdin's projections in our DFT code, Au's d orbitals hold 9.49 electrons, and dxy + dx²−y² − (dxz + dyz)/2 − dz² is +0.01, with z along the axis of Vzz. These counts move charge from anions to cations, so they compare only between sites with like neighbours, and to about 0.03 electron. A positive imbalance makes Vzz more positive, but uneven p orbitals, which aren't counted, often outweigh it.", "The gradient at Au is less sure than the known error says. Those of linear gold(I) were 11 to 38% too small, and those of square-planar gold(III) up to 1.9 mm/s off, most of all where the measured one is near zero.", "At Al1 and Al2, a coarser mesh of k-points may change the gradient by up to a quarter, or by 0.04 × 10²¹ V/m² where it is small.", "Where the asymmetry is near 1, Vzz's sign and axis say little."]}, "run_times": {"this_property": ["Our DFT code, r²SCAN single point with electric field gradients (22 atoms, 8×8×8 k-mesh): 62 s on 4 vCPUs (Intel Xeon).", "Our DFT code, r²SCAN single point with electric field gradients on a coarser k-mesh as a check (22 atoms, 6×6×6 k-mesh): 97 s on 4 vCPUs (Intel Xeon).", "Our DFT code, r²SCAN single point (22 atoms, 6×6×6 k-mesh): 24 s on 16 vCPUs (AMD EPYC).", "Together these used 17 vCPU-minutes."]}}